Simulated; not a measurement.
{"formula": "KCN", "space_group": "Pmmn", "property": "infrared spectrum", "method": {"name": "r²SCAN, from the harmonic vibrations at Γ and the Born charges", "program": "dft", "known_error": "In our tests of r²SCAN on 200 measured infrared and Raman lines of 41 crystals, half of the frequencies were within 1.6% and nine in ten within 7%, soft ones worst, but no intensity was compared with a measurement."}, "notes": ["By symmetry, the optical modes are 3Ag + 3B2g + 3B3g, seen in Raman spectra alone; and 2B1u + 2B2u + 2B3u, seen in infrared spectra alone.", "Only a few kinds of bond are examined in naming a mode's motion, so it may also stretch others.", "The lines are at their harmonic, transverse frequencies. Stability away from Γ wasn't calculated. Intensities are areas, averaged over directions and for a mole of the formula as it's written. A relative one has the largest as 100, and is null where symmetry forbids the line. Brackets give the direction of the field that is absorbed. Only the main shares of the kinetic energy are given.", "The remaining notes are on the crystal's structure and ground state.", "The gap in r²SCAN is typically 20 to 30% too narrow, by our tests."], "caution": "Some of these results are doubtful; see the notes after them.", "values": {"infrared_active_lines": 6, "strongest_line_cm-1": 165, "its_intensity_km_per_mol": 78.8, "total_intensity_km_per_mol": 268, "highest_polar_longitudinal_frequency_cm-1": 2143, "lines": [{"frequency_cm-1": 57, "symmetry": "B2g", "relative_intensity": null, "raman_active": true, "kinetic_energy": "K 64%, N 19%, C 16%"}, {"frequency_cm-1": 62, "symmetry": "Ag", "relative_intensity": null, "raman_active": true, "kinetic_energy": "K 57%, N 23%, C 20%"}, {"frequency_cm-1": 97, "symmetry": "B2u (∥ b)", "relative_intensity": 12, "raman_active": false, "kinetic_energy": "N 74%, C 18%", "motion": "turns CN groups"}, {"frequency_cm-1": 105, "symmetry": "B3u (∥ a)", "relative_intensity": 12, "raman_active": false, "kinetic_energy": "C 72%, N 25%", "motion": "turns CN groups"}, {"frequency_cm-1": 114, "symmetry": "B3g", "relative_intensity": null, "raman_active": true, "kinetic_energy": "K 83%"}, {"frequency_cm-1": 128, "symmetry": "B2g", "relative_intensity": null, "raman_active": true, "kinetic_energy": "C 70%, N 29%", "motion": "turns CN groups"}, {"frequency_cm-1": 137, "symmetry": "B3g", "relative_intensity": null, "raman_active": true, "kinetic_energy": "N 88%"}, {"frequency_cm-1": 164, "symmetry": "B3u (∥ a)", "relative_intensity": 84, "raman_active": false, "kinetic_energy": "N 53%, K 37%", "motion": "shifts CN groups"}, {"frequency_cm-1": 165, "symmetry": "B1u (∥ c)", "relative_intensity": 100, "raman_active": false, "kinetic_energy": "K 40%, N 32%, C 28%", "motion": "shifts CN groups"}, {"frequency_cm-1": 167, "symmetry": "B2g", "relative_intensity": null, "raman_active": true, "kinetic_energy": "N 52%, K 34%", "motion": "shifts CN groups"}, {"frequency_cm-1": 167, "symmetry": "Ag", "relative_intensity": null, "raman_active": true, "kinetic_energy": "K 43%, N 31%, C 26%", "motion": "shifts CN groups"}, {"frequency_cm-1": 167, "symmetry": "B2u (∥ b)", "relative_intensity": 88, "raman_active": false, "kinetic_energy": "C 64%, K 32%"}, {"frequency_cm-1": 194, "symmetry": "B3g", "relative_intensity": null, "raman_active": true, "kinetic_energy": "C 93%"}, {"frequency_cm-1": 2140, "symmetry": "B1u (∥ c)", "relative_intensity": 44, "raman_active": false, "kinetic_energy": "C 54%, N 46%", "motion": "stretches C–N"}, {"frequency_cm-1": 2141, "symmetry": "Ag", "relative_intensity": null, "raman_active": true, "kinetic_energy": "C 54%, N 46%", "motion": "stretches C–N"}]}, "structure": {"origin_choice": 2, "cell": {"a": 4.199, "b": 6.085, "c": 5.3}, "sites": [["K", "2a", 0.25, 0.25, 0.225], ["C", "2b", 0.25, 0.75, 0.3593], ["N", "2b", 0.25, 0.75, 0.1387]], "relaxed_in": "r²SCAN", "starting_structure": "a calculated one from the Materials Cloud three-dimensional crystals database, as copied in the data set Massive Atomic Diversity"}, "ground_state": {"method": "r²SCAN", "program": "dft", "energy_above_hull_meV_per_atom": 121, "magnetic_order": "none"}, "notes_on_the_results": {"notes": ["The second strongest line, at 167 cm⁻¹, is 88% as strong as the strongest, so a small error could make them change places.", "The Born charges, as means over directions and each element's atoms, are 1.11 for K, −0.40 for C and −0.71 for N. A line's dipole needn't follow from the mean Born charges, since their principal values run from −0.59 to −0.04 for C and from −1.09 to −0.52 for N."]}, "run_times": {"this_property": ["r²SCAN DFPT Γ-point phonons, permittivity and Born charges with their ground state (6 atoms, 72 k-points, further k-points of its own for the field's response): 31 s on 4 vCPUs (Intel Xeon)."]}}